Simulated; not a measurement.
{"formula": "Ni2RuIr", "space_group": "I-4m2", "property": "Mössbauer parameters", "of": {"nucleus": "193Ir"}, "method": {"name": "r²SCAN", "program": "dft", "known_error": "These runs use's own PAW data, which differ from the ground state's."}, "notes": ["Spin–orbit coupling is left out, which can move the gradients at and beside Ir. In our tests it moved some heavy elements' by next to nothing, and Bi's in Bi₂Se₃ by over half."], "structure": {"cell": {"a": 3.609, "c": 7.48}, "sites": [["Ni", "2a", 0, 0, 0], ["Ni", "2c", 0, 0.5, 0.25], ["Ru", "2b", 0, 0, 0.5], ["Ir", "2d", 0, 0.5, 0.75]], "relaxed_in": "r²SCAN", "starting_structure": "a calculated one from the Alexandria database"}, "values": {"sites": {"Ir": {"isomer_shift_mm_per_s": 1.11, "quadrupole_splitting_mm_per_s": -0.44, "Vzz_1e21_V_per_m2": -2.87, "asymmetry": 0, "Vzz_axis": "along c"}}}, "ground_state": {"method": "r²SCAN", "program": "dft", "energy_above_hull_meV_per_atom": 41, "magnetic_order": "none"}, "notes_on_the_results": {"notes": ["The parameters are for atoms at rest. Velocities are for the γ ray of 73 keV. The splitting has the sign of eQVzz, for the ground level's tabulated quadrupole moment Q of +751 mb (Stone, IAEA, INDC(NDS)-0833, 2021).", "By Löwdin's projections in the DFT code, Ir's d orbitals hold 7.91 electrons, and dxy + dx²−y² − (dxz + dyz)/2 − dz² is +0.07, with z along the axis of Vzz. These counts move charge from anions to cations, so they compare only between sites with like neighbours, and to about 0.03 electron. A positive imbalance makes Vzz more positive, but uneven p orbitals, which aren't counted, often outweigh it.", "The isomer shift is against Ir metal, from the density at the nucleus by a straight line that is fitted to the measured shifts of 7 sites. So few sites make the known error itself unsure, and five of them are complex ions, which we calculated in salts of our own choice."]}, "run_times": {"this_property": ["r²SCAN single point with electric field gradients (4 atoms, 21,296 k-points): 3.2 min on 4 vCPUs (Intel Xeon).", "r²SCAN single point with electric field gradients on a coarser k-mesh as a check (4 atoms, 8,192 k-points): 63 s on 4 vCPUs (Intel Xeon).", "r²SCAN single point (4 atoms, 4,500 k-points): 44 s on 4 vCPUs (AMD EPYC).", "Together these used 20 vCPU-minutes."]}}